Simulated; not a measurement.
{"series": "exchange with a surface group, as the face changes (reaction: SiCl₄(g) + H* → SiCl₃* + HCl(g); crystal: Ge; cover of the other sites: H; at a surface Ge atom)", "what_changes": "the face", "about": "These values are gathered from the members' own records, and the series may have further members that aren't given here. A pair of members is compared in the methods that have both. The methods disagree on it if two put it in opposite orders, each by more than any stated margin, and it's otherwise too close to tell if one is within that margin. Signs are counted likewise. A percentage is null where the mean size is within the margin. Agreement between methods doesn't show that they're right.", "quantities": [{"quantity": "the reaction energy, in eV", "methods_and_checks": [{"for": ["(001)-2×1", "(110)"], "about": "Plane-wave PAW DFT on slabs in the DFT code, with no zero-point terms. A learned potential proposed the structures, r²SCAN+rVV10 converged them, and any other method is a single point on those. This sort of step hasn't been checked against measurements. Where 17 of our saddles' energies from the gas were set against experiments, mostly for small molecules on silicon and metals, r²SCAN+rVV10 was off by 0.38 eV on average (70% of their mean size), and too low in 16. On the same structures the error was 0.30 eV (55%) in rev-vdW-DF2, 0.28 eV (51%) in RPBE. RPBE has no dispersion term, so can put a state that dispersion binds, as it does a large adsorbed molecule, far too high. The methods' agreement is therefore also counted without it."}, {"for": ["(111)"], "about": "Plane-wave PAW DFT on slabs in the DFT code, with no zero-point terms. A learned potential proposed the structures, r²SCAN+rVV10 converged them, and any other method is a single point on those. This sort of step hasn't been checked against measurements. Where 17 of our saddles' energies from the gas were set against experiments, mostly for small molecules on silicon and metals, r²SCAN+rVV10 was off by 0.38 eV on average (70% of their mean size), and too low in 16. On the same structures the error was 0.30 eV (55%) in rev-vdW-DF2, 0.28 eV (51%) in RPBE. RPBE has no dispersion term, so can put a state that dispersion binds, as it does a large adsorbed molecule, far too high. The methods' agreement is therefore also counted without it. A value “on a cluster” is a hybrid's on the slab, corrected to the named method on a cluster that is cut from it, and so isn't independent of that hybrid's."}], "members": [{"member": "(001)-2×1", "r²SCAN+rVV10": 0.29, "HSE06-D3(BJ)": -0.01, "rev-vdW-DF2": 0.19, "RPBE": 0.69, "ωB97M-V": 0.21}, {"member": "(110)", "r²SCAN+rVV10": 0.57, "HSE06-D3(BJ)": 0.28, "rev-vdW-DF2": 0.46, "RPBE": 0.94, "ωB97M-V": 0.52}, {"member": "(111)", "r²SCAN+rVV10": 0.38, "CCSD(T) on a cluster": 0.19, "HSE06-D3(BJ)": 0.07, "rev-vdW-DF2": 0.28, "RPBE": 0.78, "ωB97M-V on a cluster": 0.23}], "agreement": {"margin": 0.03, "all methods but RPBE and CCSD(T) on a cluster and ωB97M-V on a cluster": {"on_each_member's_sign": {"agree": 2, "disagree": 0, "too_close_to_tell": 1}, "on_each_pair's_order": {"agree": 3, "disagree": 0}}, "all methods": {"on_each_member's_sign": {"agree": 2, "disagree": 0, "too_close_to_tell": 1}, "on_each_pair's_order": {"agree": 3, "disagree": 0}}, "HSE06-D3(BJ) against r²SCAN+rVV10": {"on_each_member's_sign": {"agree": 2, "disagree": 0, "too_close_to_tell": 1}, "on_each_pair's_order": {"agree": 3, "disagree": 0}, "mean_difference": -0.3, "mean_absolute_difference_as_percent_of_the_mean_size": 72.6, "mean_absolute_difference_in_changes_between_members_as_percent_of_their_mean_size": 7.1}, "rev-vdW-DF2 against r²SCAN+rVV10": {"on_each_member's_sign": {"agree": 3, "disagree": 0}, "on_each_pair's_order": {"agree": 3, "disagree": 0}, "mean_difference": -0.103, "mean_absolute_difference_as_percent_of_the_mean_size": 25.0, "mean_absolute_difference_in_changes_between_members_as_percent_of_their_mean_size": 3.6}, "ωB97M-V against r²SCAN+rVV10": {"on_each_member's_sign": {"agree": 2, "disagree": 0}, "on_each_pair's_order": {"agree": 1, "disagree": 0}, "mean_difference": -0.065, "mean_absolute_difference_as_percent_of_the_mean_size": 15.1, "mean_absolute_difference_in_changes_between_members_as_percent_of_their_mean_size": 10.7}, "RPBE against r²SCAN+rVV10": {"on_each_member's_sign": {"agree": 3, "disagree": 0}, "on_each_pair's_order": {"agree": 3, "disagree": 0}, "mean_difference": 0.39, "mean_absolute_difference_as_percent_of_the_mean_size": 94.4, "mean_absolute_difference_in_changes_between_members_as_percent_of_their_mean_size": 10.7}}}, {"quantity": "the adsorption energy, in eV", "methods_and_checks": [{"for": ["(110)"], "about": "Plane-wave PAW DFT on slabs in the DFT code, with no zero-point terms. A learned potential proposed the structures, r²SCAN+rVV10 converged them, and any other method is a single point on those. This sort of step hasn't been checked against measurements. Where 17 of our saddles' energies from the gas were set against experiments, mostly for small molecules on silicon and metals, r²SCAN+rVV10 was off by 0.38 eV on average (70% of their mean size), and too low in 16. On the same structures the error was 0.30 eV (55%) in rev-vdW-DF2, 0.28 eV (51%) in RPBE. RPBE has no dispersion term, so can put a state that dispersion binds, as it does a large adsorbed molecule, far too high. The methods' agreement is therefore also counted without it."}, {"for": ["(111)"], "about": "Plane-wave PAW DFT on slabs in the DFT code, with no zero-point terms. A learned potential proposed the structures, r²SCAN+rVV10 converged them, and any other method is a single point on those. This sort of step hasn't been checked against measurements. Where 17 of our saddles' energies from the gas were set against experiments, mostly for small molecules on silicon and metals, r²SCAN+rVV10 was off by 0.38 eV on average (70% of their mean size), and too low in 16. On the same structures the error was 0.30 eV (55%) in rev-vdW-DF2, 0.28 eV (51%) in RPBE. RPBE has no dispersion term, so can put a state that dispersion binds, as it does a large adsorbed molecule, far too high. The methods' agreement is therefore also counted without it. A value “on a cluster” is a hybrid's on the slab, corrected to the named method on a cluster that is cut from it, and so isn't independent of that hybrid's."}], "members": [{"member": "(110)", "r²SCAN+rVV10": -0.29, "HSE06-D3(BJ)": -0.42, "rev-vdW-DF2": -0.29, "RPBE": 0.15, "ωB97M-V": -0.35}, {"member": "(111)", "r²SCAN+rVV10": -0.24, "CCSD(T) on a cluster": -0.35, "HSE06-D3(BJ)": -0.39, "rev-vdW-DF2": -0.23, "RPBE": 0.16, "ωB97M-V on a cluster": -0.35}], "agreement": {"margin": 0.03, "all methods but RPBE and CCSD(T) on a cluster and ωB97M-V on a cluster": {"on_each_member's_sign": {"agree": 2, "disagree": 0}, "on_each_pair's_order": {"agree": 0, "disagree": 0, "too_close_to_tell": 1}}, "all methods": {"on_each_member's_sign": {"agree": 0, "disagree": 2}, "on_each_pair's_order": {"agree": 0, "disagree": 0, "too_close_to_tell": 1}}, "HSE06-D3(BJ) against r²SCAN+rVV10": {"on_each_member's_sign": {"agree": 2, "disagree": 0}, "on_each_pair's_order": {"agree": 0, "disagree": 0, "too_close_to_tell": 1}, "mean_difference": -0.14, "mean_absolute_difference_as_percent_of_the_mean_size": 52.8, "mean_absolute_difference_in_changes_between_members_as_percent_of_their_mean_size": 40.0}, "rev-vdW-DF2 against r²SCAN+rVV10": {"on_each_member's_sign": {"agree": 2, "disagree": 0}, "on_each_pair's_order": {"agree": 1, "disagree": 0}, "mean_difference": 0.005, "mean_absolute_difference_as_percent_of_the_mean_size": 1.9, "mean_absolute_difference_in_changes_between_members_as_percent_of_their_mean_size": 20.0}, "RPBE against r²SCAN+rVV10": {"on_each_member's_sign": {"agree": 0, "disagree": 2}, "on_each_pair's_order": {"agree": 0, "disagree": 0, "too_close_to_tell": 1}, "mean_difference": 0.42, "mean_absolute_difference_as_percent_of_the_mean_size": 158.5, "mean_absolute_difference_in_changes_between_members_as_percent_of_their_mean_size": 80.0}}}]}